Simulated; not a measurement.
{"formula": "CuBr", "space_group": "F-43m", "property": "piezoelectric response", "method": {"name": "r²SCAN, from the Berry phases and stresses of strained cells, the Born charges and the vibrations at Γ, at 0 K", "program": "dft", "known_error": "In our tests of r²SCAN on three crystals like wurtzite, d₃₃ was 2 to 20% from the measured one, and a soft crystal's coefficients, or those whose electrons' and atoms' parts largely cancel, can be much further off."}, "notes": ["The coefficients are the independent ones of one domain, in Voigt's notation, with x along a and y in the plane of a and b. e is for a held strain, and d for a free crystal. Both change sign in the inverted crystal.", "The remaining notes are on the crystal's structure and ground state.", "Another structure of this formula, one from Alexandria in space group I4/m, lies 42 meV per atom below the crystal.", "A real form can lie above another if it is made at high pressure or temperature. DFT can also misrank two forms, as r²SCAN puts rutile above anatase, and hcp Co above bcc.", "r²SCAN binds monovalent Cu in halides too weakly against divalent Cu and the metal, by 0.3 to 0.5 eV for each Cu atom in our tests against measurement. So it makes the real CuCl, CuBr and CuI unstable, and halides with less Cu too stable.", "r²SCAN puts Cu's and Ag's filled d levels too high, so such a compound's gap is typically 1 to 2 eV too narrow, and can close."], "structure": {"cell": {"a": 5.655}, "sites": [["Cu", "4a", 0, 0, 0], ["Br", "4c", 0.25, 0.25, 0.25]], "relaxed_in": "r²SCAN", "starting_structure": "a measured one from the Crystallography Open Database"}, "values": {"largest_longitudinal_e_C_per_m2": 0.32, "largest_longitudinal_d_pC_per_N": 9.4, "largest_shear_d_pC_per_N": 16.4, "size_of_hydrostatic_d_pC_per_N": 0.0, "largest_longitudinal_g_mV_m_per_N": 137, "largest_thickness_coupling_k2_percent": 2.1, "largest_shear_thickness_coupling_k2_percent": 6.6, "largest_clamped_film_e31f_C_per_m2": 0.33, "largest_harvesting_figure_GPa": 1.7, "e_C_per_m2": {"e14": 0.28}, "d_pC_per_N": {"d14": 16.4}, "elastic_constants_GPa": {"C11": 58.1, "C12": 45.7, "C44": 16.9}}, "measured": ["Measured: C11 43.5 GPa.", "Measured: C12 34.9 GPa.", "Measured: C44 14.7 GPa.", "Measured: piezoelectric coefficient d14 16 pC/N (zincblende)."], "ground_state": {"method": "r²SCAN", "program": "dft", "energy_above_hull_meV_per_atom": 48, "magnetic_order": "none"}, "notes_on_the_results": {"notes": ["The longitudinal e is largest in size along [111], at +0.32 C/m². Of that, −0.44 comes from the electrons with the atoms held, and +0.76 from the atoms' shifts, which follow the vibration at 132 cm⁻¹ (56% Cu and 44% Br, by kinetic energy).", "A plate's most nearly longitudinal thickness vibration has a coupling k² of up to 2.1%, with the plate's normal along [111]. Along it, the static permittivity with the cell held is 7.3, and the stiffness against stretching is 72 GPa. A shear thickness vibration's k² is up to 6.6%, with the normal along [110]. Its motion is along (x, y, z) = (0.00, 0.00, 1.00), with an e of 0.28 C/m² in size and a stiffness at zero field of 16.9 GPa. The static permittivity along that normal is 7.3.", "In a film that its substrate holds in the plane, the transverse coefficient e₃₁,f, which is the charge on its faces for a stretch in the plane, is up to 0.33 C/m² in size, with the film's normal along [111]. With that normal, e₃₁,f is −0.33 C/m² for any stretch in the plane. Of the −0.33, +0.45 comes from the electrons with the atoms held, and −0.78 from the atoms' shifts, which follow the vibration at 132 cm⁻¹ (56% Cu and 44% Br, by kinetic energy). The harvesting figure e₃₁,f²/ε is up to 1.7 GPa, with the normal along [111], where the film's relative permittivity is 7.4.", "In size, the largest longitudinal d is 9.4 pC/N, along [111]. The largest voltage coefficient g of a plate with electrodes on its faces, which is d over the free crystal's permittivity, both along its normal, is 137 mV m/N, along [111]. The largest shear coefficient of any cut is 16.4 pC/N in size, with the field along [001], and the shear in the plane normal to the field. The crystal isn't polar, so an equal pressure on all sides gives no polarisation."]}, "run_times": {"this_property": ["r²SCAN DFPT Γ-point phonons, permittivity and Born charges with their ground state (2 atoms, 8×8×8 k-mesh, 11×11×11 k-mesh for the density and further k-points of its own for the field's response): 11 s on 4 vCPUs (AMD EPYC 9R45).", "r²SCAN single point with Berry-phase polarisation, 3 runs (2 atoms, 12×12×12 k-mesh): 6 to 14 s each on 4 vCPUs (AMD EPYC), summing to 30 s.", "Together these used 2.7 vCPU-minutes."]}}